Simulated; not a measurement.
{"formula": "KAsO2", "space_group": "Pbcm", "property": "elastic stiffness", "method": {"name": "r²SCAN, from the stresses under strains of about 1% with the atoms relaxed, at 0 K", "program": "dft", "known_error": "In our tests of r²SCAN on semiconductors and insulators without moments, the bulk modulus was typically 6% from the measured one (167 crystals), and the shear modulus 4%, mostly too high (57)."}, "notes": ["The constants are the independent ones, in Voigt's notation, with x along a and y in the plane of a and b.", "The first three moduli are a polycrystal's, as Hill's means of Reuss's and Voigt's bounds, and they give the sound speeds and the Debye temperature. The hydrostatic bulk modulus is a single crystal's, in the limit of zero pressure. The minimum conductivity is Cahill's estimate of what vibrations alone would carry in the same solid fully disordered, at high temperature, and isn't the crystal's.", "An elastically stable crystal can still have unstable vibrations.", "The remaining notes are on the crystal's structure and ground state.", "The gap in r²SCAN is typically 20 to 30% too narrow, by our tests."], "caution": "Some of these results are doubtful; see the notes after them.", "structure": {"cell": {"a": 7.189, "b": 7.434, "c": 5.393}, "sites": [["K", "4d", 0.1351, 0.0947, 0.25], ["As", "4d", 0.3535, 0.6245, 0.25], ["O", "4c", 0.765, 0.25, 0], ["O", "4d", 0.2133, 0.4423, 0.25]], "relaxed_in": "r²SCAN", "starting_structure": "a measured one from the Crystallography Open Database"}, "values": {"bulk_modulus_GPa": 25.4, "shear_modulus_GPa": 15.6, "young_modulus_GPa": 38.8, "poisson_ratio": 0.25, "elastically_stable": true, "elastic_constants_GPa": {"C11": 29.2, "C12": 10.6, "C13": 2.7, "C22": 55.2, "C23": 20.7, "C33": 111, "C44": 28.0, "C55": 7.6, "C66": 6.6}, "density_g_per_cm3": 3.37, "hydrostatic_bulk_modulus_GPa": 21.5, "bulk_modulus_bounds_GPa": [21.5, 29.3], "shear_modulus_bounds_GPa": [11.9, 19.2], "universal_anisotropy_index": 3.5, "bulk_over_shear_modulus": 1.63, "young_moduli_along_x_y_z_GPa": [27.1, 47.9, 104], "linear_compressibilities_along_x_y_z_per_TPa": [30.0, 9.95, 6.4], "longitudinal_sound_speed_km_per_s": 3.7, "transverse_sound_speed_km_per_s": 2.15, "mean_sound_speed_km_per_s": 2.39, "debye_temperature_K": 271, "minimum_lattice_thermal_conductivity_W_per_m_K": 0.65}, "ground_state": {"method": "r²SCAN", "program": "dft", "energy_above_hull_meV_per_atom": 0, "magnetic_order": "none"}, "notes_on_the_results": {"notes": ["The crystal is so anisotropic that its polycrystal's moduli are only a rough guide."]}, "run_times": {"this_property": ["r²SCAN relaxation in a fixed cell for the elastic constants, 7 runs (16 atoms, 72 k-points): from 9 s (1 step) to 21 s (6 steps) on 16 vCPUs (AMD EPYC), summing to 2.0 min."]}}